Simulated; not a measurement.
{"formula": "Ca3RhSn3", "space_group": "C2/m", "property": "electric field gradients and quadrupole couplings", "method": {"name": "r²SCAN", "program": "dft", "known_error": "In our tests on 74 crystals, 83 quadrupole couplings of various elements lay typically 10% from the measured ones, and within 25% four times in five, though small ones can be far off."}, "notes": ["The gradients are for atoms at rest. Vzz is the tensor's principal value of largest size. A coupling is the size of eQVzz/h, for the isotope's tabulated quadrupole moment Q (Stone, IAEA, INDC(NDS)-0833, 2021). A site's number counts its element's sites in the structure's order.", "Spin–orbit coupling is left out, which can move the gradients at and beside Sn. In our tests it moved some heavy elements' by next to nothing, and Bi's in Bi₂Se₃ by over half."], "caution": "Some of these results are doubtful; see the notes after them.", "structure": {"cell": {"a": 11.281, "b": 4.629, "c": 15.22, "beta": 109.41}, "sites": [["Ca", "4i", 0.0233, 0, 0.385], ["Ca", "4i", 0.0976, 0, 0.9185], ["Ca", "4i", 0.2411, 0, 0.2372], ["Rh", "4i", 0.2575, 0, 0.6056], ["Sn", "4i", 0.3461, 0, 0.4601], ["Sn", "4i", 0.3834, 0, 0.9223], ["Sn", "4i", 0.4639, 0, 0.7586]], "relaxed_in": "r²SCAN", "starting_structure": "a calculated one from the Alexandria database"}, "values": {"sites": {"Ca1": {"Vzz_1e21_V_per_m2": -1.42, "asymmetry": 0.17, "Vzz_axis": "towards a neighbouring Rh", "isotope": "43Ca", "quadrupole_coupling_size_MHz": 1.41, "highest_NQR_line_MHz": 0.3}, "Ca2": {"Vzz_1e21_V_per_m2": 0.62, "asymmetry": 0.36, "Vzz_axis": "along b", "isotope": "43Ca", "quadrupole_coupling_size_MHz": 0.615, "highest_NQR_line_MHz": 0.13}, "Ca3": {"Vzz_1e21_V_per_m2": -0.79, "asymmetry": 0.03, "Vzz_axis": "along c", "isotope": "43Ca", "quadrupole_coupling_size_MHz": 0.777, "highest_NQR_line_MHz": 0.166}, "Rh": {"Vzz_1e21_V_per_m2": -4.38, "asymmetry": 0.95}, "Sn1": {"Vzz_1e21_V_per_m2": -15.6, "asymmetry": 0.76}, "Sn2": {"Vzz_1e21_V_per_m2": 13.2, "asymmetry": 0.78}, "Sn3": {"Vzz_1e21_V_per_m2": 17.6, "asymmetry": 0.27}}}, "ground_state": {"method": "r²SCAN", "program": "dft", "energy_above_hull_meV_per_atom": 2, "magnetic_order": "none"}, "notes_on_the_results": {"notes": ["At Rh, Sn1, Sn2 and Sn3, a coarser mesh of k-points may change the gradient by up to a quarter, or by 0.04 × 10²¹ V/m² where it is small.", "Where the asymmetry is near 1, Vzz's sign and axis say little."]}, "run_times": {"this_property": ["r²SCAN single point with electric field gradients, 2 runs (14 atoms): 19 s (288 k-points) and 25 s (540 k-points) on 16 vCPUs (AMD EPYC)."]}}